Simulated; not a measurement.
{"formula": "RbMgAsO4·6H2O", "space_group": "Pmn2_1", "property": "Bader charges", "method": {"name": "r²SCAN+rVV10, with Bader's analysis of the density", "program": "our DFT code", "known_error": "In our tests on over 100 crystals, our DFT code's and VASP's mean charges of an element differed by 0.01 e in the median, and by about 0.3 e at most, in perchlorates, where our DFT code's match a calculation with all the electrons."}, "notes": ["Sites are numbered by element in the order of the structure's list, and are given only where an element's atoms differ by 0.05 e or more.", "A Bader charge is not an oxidation state: in a salt it's usually smaller, and in an alloy it also counts how the atoms share the space.", "Our own script averages the atoms' charges, and gives any maximum of the density on a bond between two like atoms of a non-metal or metalloid to those atoms.", "The remaining notes are on the crystal's structure and ground state.", "The gap in r²SCAN+rVV10 is typically 20 to 30% too narrow, by our tests."], "values": {"mean_charges_e": {"Rb": 0.9, "Mg": 1.78, "H": 0.64, "As": 2.8, "O": -1.32}, "charges_of_unlike_sites_e": {"O1": -1.35, "O2": -1.27, "O3": -1.27, "O4": -1.33, "O5": -1.27, "O6": -1.36, "O7": -1.34}, "mean_basin_volumes_Å3": {"Rb": 29.1, "Mg": 4.7, "H": 1.6, "As": 8.0, "O": 17.9}}, "structure": {"cell": {"a": 6.858, "b": 6.162, "c": 11.398}, "sites": [["Rb", "2a", 0, 0.1627, 0.01], ["Mg", "2a", 0, 0.1069, 0.3526], ["H", "2a", 0, 0.6564, 0.3855], ["H", "2a", 0, 0.7729, 0.5117], ["H", "4b", 0.1153, 0.4863, 0.235], ["H", "4b", 0.1776, 0.6998, 0.9221], ["H", "4b", 0.1773, 0.9076, 0.7052], ["H", "4b", 0.204, 0.2805, 0.5396], ["H", "4b", 0.2409, 0.8541, 0.2194], ["As", "2a", 0, 0.5219, 0.7174], ["O", "2a", 0, 0.4213, 0.2757], ["O", "2a", 0, 0.5493, 0.8642], ["O", "2a", 0, 0.7701, 0.6523], ["O", "2a", 0, 0.7968, 0.4249], ["O", "4b", 0.2037, 0.3916, 0.6723], ["O", "4b", 0.2092, 0.0081, 0.2355], ["O", "4b", 0.2233, 0.2087, 0.4626]], "relaxed_in": "r²SCAN+rVV10", "starting_structure": "a calculated one from the Materials Project"}, "ground_state": {"method": "r²SCAN+rVV10", "program": "our DFT code", "energy_above_hull_meV_per_atom": 0, "magnetic_order": "none"}, "run_times": {"this_property": ["Our DFT code, r²SCAN+rVV10 single point with Bader charges (50 atoms, 90 k-points): 27 s on 16 vCPUs (AMD EPYC)."]}}